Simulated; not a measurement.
{"formula": "VNi2Pd", "space_group": "I4/mmm", "property": "altermagnetism and spin splitting", "method": {"name": "r²SCAN", "program": "dft", "known_error": "Its classing of a given order agreed with a second analysis for all 137 antiferromagnets in our tests, so it is as sure as the calculated order and structure."}, "notes": ["The remaining notes are on the crystal's structure and ground state.", "r²SCAN can give a metal moments that are too large, or that the real one lacks, and can choose the wrong order."], "structure": {"cell": {"a": 3.641, "c": 7.302}, "sites": [["V", "2a", 0, 0, 0], ["Ni", "4d", 0, 0.5, 0.25], ["Pd", "2b", 0, 0, 0.5]], "relaxed_in": "r²SCAN", "starting_structure": "a calculated one from the Alexandria database"}, "values": {"is_altermagnet": false, "largest_spin_moment_within_a_sphere_μB": 0.8}, "ground_state": {"method": "r²SCAN", "program": "dft", "energy_above_hull_meV_per_atom": 69, "magnetic_order": "antiferromagnetic"}, "notes_on_the_results": {"notes": ["In the calculated order, spins are opposed in all of the V–V pairs at 3.64 Å and in half at 4.47 Å. The real crystal's pattern can be another.", "It isn't an altermagnet, since a translation takes one spin's atoms to the other's, which makes the two spins' bands the same at every k-point. None of the orders that were searched is one."]}}